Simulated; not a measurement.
{"property": "how strain changes a hop's barrier", "host": "zircon-type ZrSiO4", "formula": "ZrSiO4", "defect": "Cl on a site of O paired with a vacancy of O", "symbol": "Cl_O–v_O", "method": "Plane-wave PAW DFT, in a supercell of 180 sites with one k-point away from Γ, Gaussian smearing of 0.01 eV and no symmetry, at 0 K and without vibrations, dispersion or spin–orbit coupling. The starts are the lowest form and the highest saddle of the lowest path for long-range travel that a search with elastic bands had found in r²SCAN, without strain and with an older build. That path keeps the vacancy within 4.2 Å of the guest. r²SCAN relaxed the atoms to 0.005 eV/Å without strain, and to 0.01 at each strain of the series. The saddle, to twice those forces, came from a minimum-mode search that tested its curvature and order once but not its ends, and was mostly followed by relaxations across that mode and our own Newton steps along it. HSE06, PBEsol and DD-r²SCAN each moved the atoms again, without strain. Each method has its own lattice and elastic constants, and its cutoff's middle is 570 eV in r²SCAN, 510 eV in HSE06, 510 eV in PBEsol and 570 eV in DD-r²SCAN. DD-r²SCAN is a dielectric-dependent global hybrid on r²SCAN, whose 25.7% of exact exchange is the inverse of r²SCAN's optical permittivity. Each relaxed cell was searched for lower electronic states. A strained one starts from the unstrained structure and magnetic order, so another form may come lower under strain. Dipoles come from the stress less the perfect supercell's, averaged over the defect's own symmetry. Charged formation energies have Kumagai and Oba's correction, with r²SCAN's static permittivity and its slope in the strain. Their dipoles take the band edge's own slope, in place of the program's estimated offset. A barrier is a plain difference of energies.", "known_error": "This kind missed its check against measurements. The main methods missed five measured migration volumes, all small, by 93% of their mean size on average. Only one was in a host with a gap, germanium, where r²SCAN has the right sign but over twice the size. No saddle's anisotropy was checked. A migration volume can depend on the supercell's size, mostly in oxides and Ge. In r²SCAN a larger supercell changed 13 of 77 migration volumes by over 10% and 0.5 Å³, with a median of 19% among those. Ten of them were among the 32 in oxides, and two among the five in Ge.", "definitions": "Strain and stress are positive in tension. The conventional cell's a lies along x and its b in the plane of x and y, and tensors are listed as xx, yy, zz, yz, xz and xy. The elastic dipole is minus the formation energy's slope in the strain, with the atoms' chemical potentials fixed. The relaxation volume is that energy's slope in the pressure, where 1 Å³ is 6.24 meV/GPa. It's the crystal's change of volume at a fixed number of sites. An atom's listed neighbours are only its nearest, and may leave out bonds that are over about a tenth longer. So these volumes and the series leave out the new site that a vacancy's atom may take elsewhere, which its formation volume and enthalpy would include. A charged defect's values depend on where its electrons go, and have the Fermi level tied to the valence band's top unless they name the conduction band. Where a strain splits either edge, dipoles and slopes take its mean. The barrier is the saddle's energy over the lowest form's, which needn't lie beside it, and leaves out the defect's formation. The migration dipole is the saddle's less the mean over the lowest form's orientations, and a positive migration volume means that pressure raises the barrier. Under biaxial strain the crystal is a film on the named plane with a free face, and under uniaxial stress a bar along the named direction with free sides, both by linear elasticity. Slopes are for the printed orientation under each equivalent plane or direction. The series takes at each sign the one that lowers the energy most, as if the defect could turn, and does so for the form and the saddle separately, so it gives the easiest copy of this hop, which needn't be enough for long-range travel. The barrier's slopes hold only while a strain splits the lowest form's orientations by less than kT.", "notes": ["This charge needn't be the stable one at a given Fermi level.", "PBEsol has no value for the saddle, since its spin was shared out differently.", "In r²SCAN the search for lower electronic states lowered the saddle by 0.11 eV, and the values are for that lower state."], "host_crystal": {"space_group": "I4_1/amd", "a_b_c_Å": {"r²SCAN": [6.623, 6.623, 5.988], "HSE06": [6.616, 6.616, 5.966], "PBEsol": [6.616, 6.616, 5.976], "DD-r²SCAN": [6.585, 6.585, 5.952]}, "volume_per_atom_Å3": {"r²SCAN": 10.94, "HSE06": 10.88, "PBEsol": 10.9, "DD-r²SCAN": 10.75}, "bulk_modulus_GPa": {"r²SCAN": 223, "HSE06": 223, "PBEsol": 217, "DD-r²SCAN": 238}, "elastic_constants_in_r²SCAN_GPa": {"C11": 417, "C12": 66, "C13": 154, "C33": 480, "C44": 110, "C66": 49}, "band_gap_eV": {"r²SCAN": 5.24, "HSE06": 6.49, "PBEsol": 4.7, "DD-r²SCAN": 7.79}, "gap_under_pressure_meV_per_GPa": {"r²SCAN": 27.6, "HSE06": 27.5, "PBEsol": 25.8, "DD-r²SCAN": 26.8}}, "lowest_form": {"charge": 1, "net_spin_μB": 0, "structure_in_r²SCAN": {"point_group_within_0.1_Å": "m", "in_words": "One Cl has 1 Si at 2.18 Å and 2 Zr at 2.50 to 2.55 Å, and lies 0.18 Å from a site of O, which in the perfect crystal has 3 neighbours at a mean 2.01 Å. A site of O, which in the perfect crystal has 3 neighbours at a mean 2.01 Å, is empty, with 1 Si at 1.28 Å, 1 Zr at 2.21 Å and 1 Zr at 2.44 Å from its middle. The host's other largest moves are Si by 0.78 Å, O by 0.31 Å and O by 0.31 Å.", "nearest_atoms_Å": ["Cl 0.00 -1.18 0.08", "Si 0.00 0.73 1.12", "Zr 0.00 3.36 -0.47", "Zr 0.00 -0.04 -2.19", "Zr 0.00 -3.60 -0.54", "O -1.22 0.27 2.12", "O 1.22 0.27 2.12"]}, "Bader_charges_and_volumes_in_r²SCAN": "Cl -0.75 e and 19.7 Å³; the perfect host's O -1.52 e and 13.3 Å³; the perfect host's Si +3.32 e and 2.8 Å³; the perfect host's Zr +2.77 e and 9.6 Å³", "elastic_dipole_eV": {"r²SCAN": [-2.1, 18.6, 8.3, 6.7, 0.0, 0.0], "HSE06": [-2.4, 18.4, 8.9, 6.7, 0.0, 0.0], "PBEsol": [-2.9, 16.3, 7.4, 6.2, 0.0, 0.0], "DD-r²SCAN": [-2.4, 19.8, 8.9, 7.2, 0.0, 0.0]}, "relaxation_volume_Å3": {"r²SCAN": 5.9, "HSE06": 5.9, "PBEsol": 5.0, "DD-r²SCAN": 5.9}, "relaxation_volume_with_the_Fermi_level_at_the_conduction_band_Å3": {"r²SCAN": 10.4, "HSE06": 10.3, "PBEsol": 9.2, "DD-r²SCAN": 10.2}}, "saddle": {"charge": 1, "net_spin_μB": 0, "structure_in_r²SCAN": {"point_group_within_0.1_Å": "1", "in_words": "One Cl has 1 Si at 2.14 Å and 2 Zr at 2.44 to 2.58 Å, and lies 0.50 Å from a site of O, which in the perfect crystal has 3 neighbours at a mean 2.01 Å. One O lies between the sites, with 2 Si at 1.81 to 1.93 Å and 1 Zr at 2.15 Å. A site of O, which in the perfect crystal has 3 neighbours at a mean 2.01 Å, is empty, with 1 Si at 1.57 Å, 1 Zr at 2.20 Å and 1 Zr at 2.37 Å from its middle. A site of O, which in the perfect crystal has 3 neighbours at a mean 2.01 Å, is empty, with 1 Si at 1.21 Å and 2 Zr at 2.23 to 2.35 Å from its middle. The host's other largest moves are Si by 0.54 Å. The largest moments, in μB, are -0.26 on Si, 0.21 on Si, 0.15 on Zr and -0.11 on Zr.", "nearest_atoms_Å": ["Cl 1.99 -0.52 -0.88", "O -0.47 0.25 0.10", "Si 1.14 1.03 0.33", "Si -1.66 0.74 -1.34", "Zr -1.89 0.85 1.60", "Zr -1.79 -2.63 0.07", "Zr 1.55 0.79 3.13", "Zr 1.49 -2.83 -1.48", "Zr 1.52 0.82 -3.03"]}, "Bader_charges_and_volumes_in_r²SCAN": "Cl -0.72 e and 18.1 Å³; O -1.55 e and 13.4 Å³", "elastic_dipole_eV": {"r²SCAN": [-2.0, 20.5, 5.1, 3.8, -2.8, -1.8], "HSE06": [-2.1, 20.8, 5.1, 3.7, -2.8, -1.7], "DD-r²SCAN": [-3.6, 21.5, 5.2, 4.2, -3.0, -1.9]}, "relaxation_volume_Å3": {"r²SCAN": 6.0, "HSE06": 6.1, "DD-r²SCAN": 5.5}, "relaxation_volume_with_the_Fermi_level_at_the_conduction_band_Å3": {"r²SCAN": 10.4, "HSE06": 10.5, "DD-r²SCAN": 9.8}}, "hop": {"largest_moves_between_its_ends": "O by (2.0, 1.4, 1.6) Å", "barrier_eV": {"r²SCAN": 4.09, "HSE06": 4.25, "DD-r²SCAN": 4.43}, "migration_dipole_eV": {"r²SCAN": [-10.3, 12.2, -3.3, 3.8, -2.8, -1.8], "HSE06": [-10.1, 12.8, -3.8, 3.7, -2.8, -1.7], "DD-r²SCAN": [-12.4, 12.8, -3.7, 4.2, -3.0, -1.9]}, "migration_volume_Å3": {"r²SCAN": 0.1, "HSE06": 0.2, "DD-r²SCAN": -0.4}, "slopes_of_the_barrier": {"meV_per_%_of_biaxial_strain": {"(0 0 1)": {"r²SCAN": -41, "HSE06": -51, "DD-r²SCAN": -27}}, "meV_per_%_of_strain_under_uniaxial_stress": {"[1 0 0]": {"r²SCAN": 98, "HSE06": 95, "DD-r²SCAN": 119}, "[0 1 0]": {"r²SCAN": -137, "HSE06": -144, "DD-r²SCAN": -145}}}, "classical_rates_with_an_assumed_prefactor_of_1e13_per_s": {"at_400_°C": {"log10_of_hops_per_s": {"r²SCAN": -17.7, "HSE06": -18.8, "DD-r²SCAN": -20.2}, "factor_at_1_GPa_of_pressure": {"r²SCAN": 0.99, "HSE06": 0.98, "DD-r²SCAN": 1.0}, "range_of_the_methods_in_decades": 2.5}}}, "agreement_of_the_methods": "Each of the defect's volumes and slopes has 3 to 4 methods. Of the 7 that aren't close to zero, they agree on every sign, and their range is a median 11% of the largest size.", "series_in_r²SCAN": {"hydrostatic_pressure": {"volume_change_%": [-1.5, 0.0, 1.5], "pressure_GPa": [3.48, 0.0, -3.21], "lowest_form": {"mean_distance_from_Cl_to_its_1_nearest_Si_Å": [2.165, 2.176, 2.189], "mean_distance_from_an_empty_site_of_O_to_its_neighbours_Å": [1.957, 1.977, 1.999]}, "saddle": {"mean_distance_from_Cl_to_its_1_nearest_Si_Å": [2.13, 2.141, 2.152], "mean_distance_from_an_empty_site_of_O_to_its_neighbours_less_any_that_has_left_its_site_Å": [1.967, 1.987, 2.008]}, "barrier_eV": [4.089, 4.094, 4.087]}, "biaxial_strain_on_(0 0 1)": {"strain_%": [-2.0, -1.0, 0.0, 1.0, 2.0], "stress_GPa": [-8.51, -4.05, 0.0, 3.64, 6.89], "volume_change_per_unit_strain": 1.36, "lowest_form": {"mean_distance_from_Cl_to_its_1_nearest_Si_Å": [2.152, 2.164, 2.176, 2.187, 2.198], "mean_distance_from_an_empty_site_of_O_to_its_neighbours_Å": [1.964, 1.971, 1.977, 1.983, 1.987]}, "saddle": {"mean_distance_from_Cl_to_its_1_nearest_Si_Å": [2.129, 2.135, 2.141, 2.146, 2.151], "mean_distance_from_an_empty_site_of_O_to_its_neighbours_less_any_that_has_left_its_site_Å": [1.946, 1.966, 1.987, 2.01, 2.034]}, "barrier_eV": [4.097, 4.115, 4.094, 4.034, 3.937]}, "uniaxial_stress_along_[1 0 0]_unless_another_is_named": {"strain_%": [-1.0, 0.0, 1.0], "stress_GPa": [-3.81, 0.0, 3.53], "volume_change_per_unit_strain": 0.65, "lowest_form": {"direction": ["[1 0 0]", null, "[0 1 0]"], "mean_distance_from_Cl_to_its_1_nearest_Si_Å": [2.177, 2.176, 2.188], "mean_distance_from_an_empty_site_of_O_to_its_neighbours_Å": [1.98, 1.977, 1.986]}, "saddle": {"direction": ["[1 0 0]", null, "[0 1 0]"], "mean_distance_from_Cl_to_its_1_nearest_Si_Å": [2.14, 2.141, 2.147], "mean_distance_from_an_empty_site_of_O_to_its_neighbours_less_any_that_has_left_its_site_Å": [1.98, 1.987, 2.002]}, "barrier_eV": [4.097, 4.094, 4.057]}}, "run_times": ["r²SCAN relaxation and search for lower states of the perfect supercell, in the DFT code (180 atoms): 416 s on 8 vCPUs (AMD EPYC).", "r²SCAN relaxation and search for lower states, in the DFT code (179 atoms): 405 s on 8 vCPUs (Intel Xeon 6975P-C).", "r²SCAN relaxations and searches for lower states under strain of the perfect supercell, in the DFT code, 4 runs (180 atoms): 612 to 976 s each on 8 vCPUs (AMD EPYC).", "r²SCAN relaxations and searches for lower states under strain, in the DFT code (179 atoms): 2,974 s on 8 vCPUs (Intel Xeon 6975P-C).", "r²SCAN saddle search and search for lower states, in the DFT code (179 atoms): 5,730 s on 8 vCPUs (AMD EPYC 9755).", "r²SCAN saddle searches and searches for lower states under strain, in the DFT code (179 atoms): 18,559 s on 8 vCPUs (AMD EPYC 9755).", "HSE06 relaxation and search for lower states of the perfect supercell, in the DFT code (180 atoms): 40 s on one H100.", "HSE06 relaxation and search for lower states, in the DFT code (179 atoms): 49 s on one H100.", "HSE06 saddle search and search for lower states, in the DFT code (179 atoms): 244 s on one H100.", "PBEsol relaxation and search for lower states of the perfect supercell, in the DFT code (180 atoms): 130 s on 8 vCPUs (AMD EPYC).", "PBEsol relaxation and search for lower states, in the DFT code (179 atoms): 149 s on 8 vCPUs (AMD EPYC 9755).", "PBEsol saddle search and search for lower states, in the DFT code (179 atoms): 2,597 s on 8 vCPUs (AMD EPYC 9755).", "DD-r²SCAN relaxation and search for lower states of the perfect supercell, in the DFT code (180 atoms): 60 s on one H100.", "DD-r²SCAN relaxation and search for lower states, in the DFT code (179 atoms): 54 s on one H100.", "DD-r²SCAN saddle search and search for lower states, in the DFT code (179 atoms): 401 s on one H100."]}